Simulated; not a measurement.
{"formula": "Cu2BeSiS4", "space_group": "I-42m", "property": "infrared spectrum", "method": {"name": "r²SCAN, from the harmonic vibrations at Γ and the Born charges", "program": "dft", "known_error": "In our tests of r²SCAN on 200 measured infrared and Raman lines of 41 crystals, half of the frequencies were within 1.6% and nine in ten within 7%, soft ones worst, but no intensity was compared with a measurement."}, "notes": ["By symmetry, the optical modes are 2A1 + 2B1, seen in Raman spectra alone; 4B2 + 6E, seen in both Raman and infrared spectra; and A2, seen in neither.", "Only a few kinds of bond are examined in naming a mode's motion, so it may also stretch others.", "The lines are at their harmonic, transverse frequencies. Stability away from Γ wasn't calculated. Intensities are areas, averaged over directions and for a mole of the formula as it's written. A relative one has the largest as 100, and is null where symmetry forbids the line. Brackets give the direction of the field that is absorbed. Only the main shares of the kinetic energy are given.", "The remaining notes are on the crystal's structure and ground state.", "r²SCAN puts Cu's and Ag's filled d levels too high, so such a compound's gap is typically 0.6 to 1.1 eV too narrow, and can close."], "caution": "The crystal's structure or ground state is in some doubt; see the notes after the results.", "values": {"infrared_active_lines": 10, "strongest_line_cm-1": 445, "its_intensity_km_per_mol": 2155, "total_intensity_km_per_mol": 3197, "highest_polar_longitudinal_frequency_cm-1": 605, "lines": [{"frequency_cm-1": 110, "symmetry": "B1", "relative_intensity": null, "raman_active": true, "kinetic_energy": "Cu 89%"}, {"frequency_cm-1": 115, "symmetry": "E (⊥ c)", "relative_intensity": 0, "raman_active": true, "kinetic_energy": "Cu 90%"}, {"frequency_cm-1": 125, "symmetry": "E (⊥ c)", "relative_intensity": 0, "raman_active": true, "kinetic_energy": "Cu 43%, S 34%, Si 17%"}, {"frequency_cm-1": 210, "symmetry": "B2 (∥ c)", "relative_intensity": 0, "raman_active": true, "kinetic_energy": "Cu 51%, S 32%, Si 17%"}, {"frequency_cm-1": 235, "symmetry": "B2 (∥ c)", "relative_intensity": 0, "raman_active": true, "kinetic_energy": "S 60%, Be 18%, Si 17%"}, {"frequency_cm-1": 277, "symmetry": "E (⊥ c)", "relative_intensity": 3, "raman_active": true, "kinetic_energy": "S 84%"}, {"frequency_cm-1": 288, "symmetry": "E (⊥ c)", "relative_intensity": 3, "raman_active": true, "kinetic_energy": "S 78%"}, {"frequency_cm-1": 311, "symmetry": "A2", "relative_intensity": null, "raman_active": false, "kinetic_energy": "S 100%"}, {"frequency_cm-1": 329, "symmetry": "A1", "relative_intensity": null, "raman_active": true, "kinetic_energy": "S 100%"}, {"frequency_cm-1": 359, "symmetry": "B1", "relative_intensity": null, "raman_active": true, "kinetic_energy": "S 89%"}, {"frequency_cm-1": 378, "symmetry": "A1", "relative_intensity": null, "raman_active": true, "kinetic_energy": "S 100%"}, {"frequency_cm-1": 445, "symmetry": "E (⊥ c)", "relative_intensity": 100, "raman_active": true, "kinetic_energy": "Be 59%, S 29%", "motion": "stretches Be–S"}, {"frequency_cm-1": 445, "symmetry": "B2 (∥ c)", "relative_intensity": 2, "raman_active": true, "kinetic_energy": "S 45%, Si 30%, Be 24%", "motion": "stretches Si–S and Be–S"}, {"frequency_cm-1": 488, "symmetry": "E (⊥ c)", "relative_intensity": 3, "raman_active": true, "kinetic_energy": "Si 50%, Be 28%, S 22%", "motion": "stretches Si–S"}, {"frequency_cm-1": 570, "symmetry": "B2 (∥ c)", "relative_intensity": 36, "raman_active": true, "kinetic_energy": "Be 54%, Si 27%, S 19%", "motion": "stretches Be–S"}]}, "structure": {"cell": {"a": 5.005, "c": 10.596}, "sites": [["Cu", "4d", 0, 0.5, 0.25], ["Be", "2a", 0, 0, 0], ["Si", "2b", 0, 0, 0.5], ["S", "8i", 0.2493, 0.2493, 0.1158]], "relaxed_in": "r²SCAN", "starting_structure": "a calculated one, made by putting other elements into a structure from the Materials Project or the Crystallography Open Database and relaxing it with the learned potential PET-OMat"}, "ground_state": {"method": "r²SCAN", "program": "dft", "energy_above_hull_meV_per_atom": 35, "magnetic_order": "none"}, "notes_on_the_results": {"notes": ["The Born charges, as means over directions and each element's atoms, are 0.53 for Cu, 1.93 for Be, 3.05 for Si and −1.51 for S. A line's dipole needn't follow from the mean Born charges, since their principal values run from 1.48 to 2.15 for Be and from −2.28 to −0.87 for S.", "The remaining notes are on the crystal's structure and ground state.", "The crystal lies 35 meV per atom above another structure of this formula, one from our own calculations in space group I-4."]}, "run_times": {"this_property": ["r²SCAN DFPT Γ-point phonons, permittivity and Born charges with their ground state (8 atoms, 128 k-points, further k-points of its own for the field's response): 20 s on 16 vCPUs (AMD EPYC)."]}}